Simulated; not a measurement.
{"formula": "CaTi4O8", "space_group": "P-1", "property": "magnetic ordering temperature, exchange couplings and magnons", "method": {"name": "r²SCAN+U (U = 1.4 eV on Ti) fit to collinear orders' energies, with a classical Monte Carlo", "program": "The DFT code and UppASD 6.0.2", "known_error": "On oxides and fluorides with a U it was mostly too low, and came within a quarter of the measured ordering temperature for 7 of 9 in our first test but only 1 of 11 in a second, where it gave 0.1 to 2 times the measured one, and it was far too high for a ferromagnetic iodide."}, "notes": ["The couplings are from the energies of collinear orders, with the relaxed crystal held. 19 runs were made, in cells of up to 52 atoms. The k-meshes have 30 to 64 points.", "The Curie–Weiss temperature is much rougher than an ordering temperature, and can have the wrong sign where couplings compete.", "A coupling's neighbours are the number of such pairs that an atom of its first site has, on average.", "With the same couplings, quantum spins S would have mean-field and Curie–Weiss temperatures (S + 1)/S times as large as these classical ones.", "With a U the couplings and magnons may still be too strong. Classical spins order too low, which can hide that in the temperature.", "An element's sites are numbered as they come in the structure.", "The remaining notes are on the crystal's structure and ground state.", "r²SCAN+U can choose the wrong magnetic order, or give one to a crystal that really has none.", "A U can give moments to a compound with one d electron that really has none, as it does the metal SrVO₃, and VO₂, whose ions really pair.", "With a U, an order of the d orbitals can distort a crystal far more than it really does."], "caution": "Some of these results are doubtful; see the notes after them.", "structure": {"cell": {"a": 5.997, "b": 6.018, "c": 6.263, "alpha": 61.53, "beta": 77.96, "gamma": 60.61}, "sites": [["Ca", "1a", 0, 0, 0], ["Ti", "2i", 0.0105, 0.7138, 0.5636], ["Ti", "2i", 0.4983, 0.2478, 0.5059], ["O", "2i", 0.1543, 0.3153, 0.695], ["O", "2i", 0.1563, 0.8399, 0.6918], ["O", "2i", 0.303, 0.6902, 0.3324], ["O", "2i", 0.32, 0.1929, 0.3149]], "relaxed_in": "r²SCAN+U (U = 1.4 eV on Ti)", "starting_structure": "a calculated one from the Alexandria database"}, "values": {"neel_temperature_K": 3.0, "mean_field_temperature_K": 13, "curie_weiss_temperature_K": -14, "model_keeps_the_order": true, "magnon_bandwidth_meV": 7.7, "fastest_magnon_speed_km_per_s": 3.1, "mean_spins_with_what_they_induce_μB": {"Ti2": 1.0}, "chief_couplings": [{"pair": "Ti2–Ti2", "distance_Å": 3.01, "neighbours": 2, "spins": "opposed", "J_meV": -1.48}, {"pair": "Ti2–Ti2", "distance_Å": 5.21, "neighbours": 1, "spins": "opposed", "J_meV": -0.27}, {"pair": "Ti2–Ti2", "distance_Å": 5.25, "neighbours": 1, "spins": "opposed", "J_meV": -0.21}, {"pair": "Ti2–Ti2", "distance_Å": 6.0, "neighbours": 2, "spins": "parallel", "J_meV": 0.04}, {"pair": "Ti2–Ti2", "distance_Å": 6.02, "neighbours": 2, "spins": "parallel", "J_meV": 0.06}, {"pair": "Ti2–Ti2", "distance_Å": 6.06, "neighbours": 2, "spins": "parallel", "J_meV": -0.16}]}, "ground_state": {"method": "r²SCAN+U", "program": "dft", "energy_above_hull_meV_per_atom": 76, "magnetic_order": "antiferromagnetic"}, "notes_on_the_results": {"notes": ["They are fitted to E = −Σ J e·e over pairs of unit vectors, so a positive J favours parallel spins. There are 12 couplings, out to 7.5 Å, which take in those of longer bonds. Of the couplings, 5 are too small to tell from none, and taken as none. The fit misses the energies by 0.03 meV per spin, where those energies span 3.5 meV per spin.", "All of one atom's couplings add up to: Ti2 +3.34 meV. In such a sum each counts as positive where it favours this order. In the model, parallel spins lie 3.4 meV per spin above this order, with the structure held.", "In the model this order is stable against every small turn, so no spiral, canting or other order lies lower.", "In one direction its order has next to no stiffness, since its layers or chains are hardly coupled or since couplings cancel, and a lone layer or chain of such spins never quite orders. So the Monte Carlo's figure is only an estimate: the temperature at which the order spreads across the finite sample that was simulated, or across one of its layers. Whether and where the real crystal orders would depend on its anisotropy and on quantum fluctuations, which are left out.", "The magnons are from linear spin-wave theory without anisotropy. The long waves' speed in the slowest direction couldn't be settled.", "The remaining notes are on the crystal's structure and ground state.", "The crystal's relaxation began in space group C2/m with 13 atoms in the primitive cell, and didn't keep that symmetry.", "Against the structure on which the magnetic orders were first compared, the lowest one's relaxation shifts atoms by up to 0.07 Å."]}, "run_times": {"this_property": ["r²SCAN+U single point, 19 runs (spin-polarised): from 29 s (26 atoms, 64 k-points) to 2.1 min (52 atoms, 45 k-points) on 16 vCPUs, summing to 24 min.", "UppASD, classical Heisenberg Monte Carlo temperature scan with the model's ground state and spin waves (4 spins and 20 couplings per cell, supercells of some thousands of spins): 28 s on 16 vCPUs (Intel Xeon).", "Together these used 6.5 vCPU-hours."]}}